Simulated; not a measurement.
{"formula": "Sc2TeO6", "space_group": "P4_2/mnm", "property": "band gap", "method": {"name": "HSE06, without phonons or spin–orbit coupling, but for the values that name the coupling", "program": "dft", "known_error": "In our tests on crystals other than halides to which it gave 4 to 6 eV, HSE06 missed 14 measured band gaps by 0.4 eV on average, nearly always too narrow, and 28 edges of absorption by as much, either way."}, "notes": ["The change that spin–orbit coupling makes to the gap is from HSE06 made self-consistent with it."], "structure": {"cell": {"a": 4.739, "c": 9.46}, "sites": [["Sc", "4e", 0, 0, 0.3351], ["Te", "2a", 0, 0, 0], ["O", "4f", 0.2889, 0.2889, 0], ["O", "8j", 0.3117, 0.3117, 0.3463]], "relaxed_in": "r²SCAN", "starting_structure": "a calculated one from the Alexandria database"}, "values": {"band_gap_eV": 4.35, "gap_type": "direct", "valence_top_at": "Γ", "conduction_bottom_at": "Γ", "least_direct_gap_eV": 4.35, "band_gap_with_spin_orbit_eV": 4.35, "least_direct_gap_with_spin_orbit_eV": 4.35}, "ground_state": {"method": "r²SCAN", "program": "dft", "energy_above_hull_meV_per_atom": 11, "band_gap_eV": 3.09, "band_gap_with_spin_orbit_eV": 3.1, "magnetic_order": "none"}, "notes_on_the_results": {"notes": ["The remaining notes are on the crystal's structure and ground state.", "The crystal lies 11 meV per atom above another structure of this formula, one from the Materials Project in space group P321."]}, "run_times": {"this_property": ["HSE06 single point with band energies (18 atoms, 32 k-points, bands at 1 k-point): 12 s on 16 vCPUs (AMD EPYC).", "HSE06 single point (18 atoms, 18 k-points): 8 s on 16 vCPUs (AMD EPYC).", "HSE06+SOC single point (18 atoms, 18 k-points): 42 s on 16 vCPUs (AMD EPYC).", "Together these used 17 vCPU-minutes."]}}